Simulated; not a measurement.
{"formula": "SrPt5Ge2", "space_group": "Immm", "property": "optical response and colour of a metal", "method": {"name": "r²SCAN", "program": "dft", "known_error": "In our tests on 21 metals, its reflectance near 633 nm missed the measured one by 4 percentage points in the median, but by 19 to 28 in copper, TiN and AuAl₂, and in an earlier test by 38 in VN."}, "notes": ["The spectrum is that of independent particles, without local fields or spin–orbit coupling. The free electrons' damping isn't calculated, but taken as 0.1 eV. The transitions between bands are smeared by 0.1 eV, and their lifetimes, which would smooth peaks and dips, are left out.", "A reflectance is a flat surface's at normal incidence, and the colour is that of its mirror reflection in daylight. They and ε are means over polarisations. The film is free-standing and has that mean ε, and the sunlight is AM1.5G. The sphere is far smaller than the wavelength, and a value for a range is a mean over photon energy.", "The lowest plasmon is taken as the first energy at which ε₁ rises through zero with an ε₂ under 2, or under 5 if that zero is sharp. The strongest peak of energy loss can lie far higher. Over 8 eV ε₁ often grazes zero, so the plasmon can be many eV wide, and another zero could have counted. Its energy hasn't been tested against measurement."], "structure": {"cell": {"a": 3.992, "b": 7.198, "c": 9.881}, "sites": [["Sr", "2a", 0, 0, 0], ["Pt", "2d", 0.5, 0, 0.5], ["Pt", "8l", 0, 0.1948, 0.3524], ["Ge", "4j", 0.5, 0, 0.2514]], "relaxed_in": "r²SCAN", "starting_structure": "a calculated one from the Alexandria database"}, "values": {"unscreened_plasma_energy_of_free_electrons_eV": 3.93, "least_unscreened_plasma_energy_over_polarisations_eV": 3.22, "polarisation_of_plasmon_and_onset": "along b", "lowest_plasmon_eV": 14.63, "interband_onset_eV": null, "reflectance_percent": {"450 nm": 56, "550 nm": 55, "633 nm": 56, "650 nm": 56}, "permittivity_at_633_nm": {"ε1": -0.99, "ε2": 21}, "interband_ε2": {"0.5 eV": 46, "0.75 eV": 47, "1 eV": 37, "1.25 eV": 30, "1.5 eV": 25, "2 eV": 21, "3 eV": 10, "5 eV": 5.8}, "plasmonic_quality_−ε1/ε2_at_633_nm": 0.05, "colour_CIELAB": {"L*": 79, "a*": -1, "b*": 0, "C*": 1}, "sunlight_absorbed_by_an_opaque_piece_percent": 41, "daylight_through_a_10_nm_film_percent": 22, "width_of_hyperbolic_range_eV": 0.0, "absorption_of_a_small_sphere_in_water_um2_per_um3": {"400 to 700 nm": 17, "700 to 1350 nm": 5.2}, "mean_interband_ε2_from_800_to_2500_nm": 37}, "ground_state": {"method": "r²SCAN", "program": "dft", "energy_above_hull_meV_per_atom": 6, "magnetic_order": "none"}, "notes_on_the_results": {"notes": ["The free electrons' plasma energy is 3.93 eV (3.4 along a, 4.9 along b and 3.2 along c). The plasmon is given for light polarised along b, where the crystal conducts best. That polarisation's ε₁ first rises through zero at 1.64 eV, but with an ε₂ of 21 that is too damped to count as a plasmon. The lowest zero that is sharp, or has little loss, is the plasmon at 14.63 eV.", "For light polarised along b, the ε₂ of the transitions between bands is already over 1 at 0.3 eV, the lowest energy that is looked at, so no onset is given. A clear window, in which it stays under 1 just above the plasmon, is looked for only where the plasmon lies under 5 eV.", "At 633 nm, by axis, ε is 1.1 + 22i along a, −0.54 + 22i along b and −3.5 + 20i along c. Depending on the polarisation, it reflects 54% along a, 55% along b and 57% along c, a contrast of 3 points.", "The absorption of a small sphere of it in water has no strong, clear peak between 0.5 and 5 eV, but rises to 58 μm² per μm³ by 5 eV. The sphere's plasmon needs ε₁ near −3.5 and a small ε₂.", "From 0.43 eV to 2.07 eV, ε₁ is negative for one polarisation and positive for another, and that is the widest of several such stretches. But to count as hyperbolic it has to be larger in size than ε₂ in both, and no such range is 0.05 eV wide. Within that stretch it comes nearest at 0.80 eV, where ε is 8.6 + 38i along a, −26 + 56i along b and 4.6 + 50i along c."]}, "run_times": {"this_property": ["r²SCAN single point with independent-particle optics (8 atoms, 540 k-points, 270-point k-mesh for the optics, 138 bands, k·p interpolation between the k-points): 2.1 min on 4 vCPUs (AMD EPYC)."]}}